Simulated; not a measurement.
{"formula": "PbS", "space_group": "Fm-3m", "property": "refractive index and optical absorption", "method": {"name": "r²SCAN+rVV10 by independent particles, moved to HSE06's gap, without excitons, local fields, phonons or spin–orbit coupling", "program": "dft", "known_error": "In our test on PbTe, whose gap spin–orbit coupling nearly closes, this method falsely made it a solar cell of 28% efficiency."}, "notes": ["If p, d or f levels of Pb form a band edge, spin–orbit coupling mixes them, which can brighten a weak or forbidden transition, though not one that parity forbids.", "The onsets share the error of HSE06's gap. In our tests on 56 compounds of Tl, Pb or Bi, HSE06 without spin–orbit coupling missed the measured gap by 0.5 eV on average, and was usually too wide.", "The remaining notes are on the crystal's structure and ground state.", "The ground state's two gaps alone don't show whether spin–orbit coupling has inverted the bands.", "Without spin–orbit coupling, the gap in r²SCAN+rVV10 of a compound of Pb, Bi or Po can be far wider than the real one, as it is in PbTe and Bi₂Te₃.", "With spin–orbit coupling a gap in r²SCAN+rVV10 is usually too narrow, unless the bands are inverted, so it needn't be nearer the real one than the gap without."], "caution": "Some of these results are doubtful; see the notes after them.", "values": {"refractive_index_at_long_wavelengths": 3.71, "electronic_permittivity": 13.7, "refractive_index_at_589_nm": 4.49, "abbe_number": null, "onset_of_direct_absorption_at_1_per_μm_eV": 0.94, "onset_above_band_gap_eV": 0.14, "onset_of_direct_absorption_at_10_per_μm_eV": 1.99, "direct_absorption_at_589_nm_per_μm": 12, "efficiency_of_an_ideal_solar_cell_0.5_μm_thick_by_direct_absorption_percent": 23.3}, "measured": ["The measured electronic permittivity is 17.2 (quoted by Zhang et al., Physical Review B, 2009).", "Measured: electronic permittivity 17.2 (298 K).", "Measured: electronic permittivity 17 (cubic).", "Measured: electronic permittivity 18.4 (NaCl type, 77 K).", "Measured: refractive index 3.91 (average index, visible light).", "Measured: refractive index 4.2 (mean over infrared transmission region).", "Measured: refractive index 3.88 (at 413.3 nm)."], "structure": {"cell": {"a": 5.941}, "sites": [["Pb", "4a", 0, 0, 0], ["S", "4b", 0.5, 0.5, 0.5]], "relaxed_in": "r²SCAN+rVV10", "starting_structure": "a calculated one from the Materials Project"}, "ground_state": {"method": "r²SCAN+rVV10", "program": "dft", "energy_above_hull_meV_per_atom": 0, "magnetic_order": "none"}, "notes_on_the_results": {"notes": ["Spin–orbit coupling takes much of HSE06's gap, so this spectrum, which lacks it, may be far from the real one.", "Every transition is moved up by 0.22 eV, which makes the least direct gap 0.80 eV, as in HSE06. That is also its band gap.", "The transition across r²SCAN+rVV10's least direct gap, at L, is weak: its Kane energy 2|p|²/m is 0.91 eV, as a mean over polarisations. The first transition at that point whose mean Kane energy is 1 eV or more lies 1.58 eV higher.", "Up to 8 eV, the mean ε₂, smoothed, has a peak of 32 at 3.6 eV.", "Light of 589 nm lies above the direct gap, so the index there is the real part of a complex one, which we haven't tested and which can change fast with the wavelength. The index rises by 0.4003 from 656 to 486 nm, for an Abbe number of 8.7, which doesn't count, since the crystal absorbs at or near those wavelengths.", "Sunlight (AM1.5G) offers 54.2 mA/cm² above the band gap of 0.80 eV, of which a film 500 nm thick on a mirror, with no reflection at its front, absorbs 48.8. With only the radiative loss of a perfect absorber with that gap, a film's efficiency would be 23.3%.", "Spin–orbit coupling, which is left out, narrows the least direct gap by 0.50 eV, and may move the onsets by as much. A solar cell's efficiency could be far from this one.", "Spin–orbit coupling may invert these bands, which would make this spectrum's edge false.", "The remaining notes are on the crystal's structure and ground state.", "The crystal's relaxation began in space group Pnma with 8 atoms in the primitive cell, and ended within 0.03 Å of the higher symmetry of space group Fm-3m."]}, "run_times": {"this_property": ["HSE06 single point with band energies (2 atoms, 7×7×7 k-mesh, bands at 1 k-point): 11 s on 16 vCPUs (AMD EPYC).", "r²SCAN+rVV10 single point with independent-particle optics, 2 runs (2 atoms, 9×9×9 k-mesh): 6 s (1 k-point for the optics, 4 empty bands) and 11 s (11 empty bands) on 4 vCPUs (AMD EPYC).", "Together these used 4.1 vCPU-minutes."]}}